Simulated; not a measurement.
{"formula": "MgMnTe4", "space_group": "P2_1/c", "property": "magnetocrystalline anisotropy and orbital moments", "method": {"name": "r²SCAN with spin–orbit coupling, in the projected form, by second variation, without the spins' canting", "program": "dft", "known_error": "On insulators with first-row d³ or high-spin d⁵ ions in our tests, it missed the measured anisotropy by up to 0.35 meV per magnetic atom. On eight of those in the DFT code, second variation missed by up to 0.13 meV, which was half of that crystal's measured value, and gave the wrong sign for one with a tiny anisotropy. r²SCAN has no unique form for spins that can tilt. On 60 random magnets with small cells, in the DFT code but with older PAW data and coarser k-meshes, the spin–orbit part in its multicollinear form, which we trust less, differed from the projected form's by a median of 21%, and had the other sign for 6."}, "notes": ["These values belong to the calculated collinear order, which may well not be the real one, and another order would have others.", "In the calculated order, spins are opposed in all of the Mn–Mn pairs at 4.93 Å and in none at 6.98 Å. The real crystal's pattern can be another.", "The anisotropy is for 0 K, and includes the dipolar energy. We haven't tested the orbital moments against measurements.", "The remaining notes are on the crystal's structure and ground state.", "Without a U, the gap in r²SCAN+rVV10 of a compound with moments on an open d shell can be several times too narrow.", "r²SCAN+rVV10 can choose the wrong magnetic order, or give one to a crystal that really has none."], "caution": "Some of these results are doubtful; see the notes after them.", "structure": {"cell": {"a": 6.989, "b": 6.975, "c": 6.969, "beta": 89.81}, "sites": [["Mg", "2a", 0, 0, 0], ["Mn", "2d", 0.5, 0, 0.5], ["Te", "4e", 0.1191, 0.1113, 0.3875], ["Te", "4e", 0.391, 0.6179, 0.3831]], "relaxed_in": "r²SCAN+rVV10", "starting_structure": "a calculated one from the Materials Project"}, "values": {"anisotropy_constant_MJ_per_m3": 0.18, "anisotropy_energy_meV_per_magnetic_atom": 0.19, "easy_axis": "[1 0 0.63]", "hard_axis": "[−0.63 0 1]", "direction_is_clear_of_the_known_error": false, "orbital_moments_μB": {"spins along [1 0 0.63]": {"Mn": 0.031}, "spins along b": {"Mn": 0.026}}}, "ground_state": {"method": "r²SCAN+rVV10", "program": "dft", "energy_above_hull_meV_per_atom": 6, "magnetic_order": "antiferromagnetic"}, "notes_on_the_results": {"notes": ["Spin–orbit coupling is added to the collinear state by second variation. In r²SCAN the spin moments within atomic spheres are Mn ±4.40 μB. Without spin–orbit coupling, and on a rough k-mesh, the gap is about 0.6 eV.", "The easiest direction comes out as [1 0 0.63]. Spins along b cost 0.192 meV per magnetic atom more, and along [−0.63 0 1], the hardest, 0.381. The barrier between the first two is K = 0.181 MJ/m³, to within about 0.009 from the k-points and their smearing. In our tests on insulators semilocal functionals have missed by as much as this K, so which direction is easiest is in some doubt.", "In meV per magnetic atom, the energy along b less that along [1 0 0.63] is made of +0.175 from spin–orbit coupling in second variation and +0.017 from the dipolar fields between the atoms (without a sample's shape). Half the change in each element's spin–orbit energy is Mg +0.000, Mn +0.094, Te +0.071. That splits what two elements cause together equally between them, and would add up to the first part if second order were exact.", "Orbital moments are means over a site's atoms, projected on orthogonalised (Löwdin) atomic orbitals, in second variation, and positive where parallel to the atom's spin.", "The dipolar part is summed over the spin density of the run without spin–orbit coupling. It leaves out each atom's field on itself, taking an atom to be all the points that lie nearest to it.", "In its projected form, r²SCAN sees the spin density only along the direction that is being tested, so a tilt of the spins away from that direction has no exchange field. Symmetry lets the spins cant when they lie along some of these directions. The projected form leaves out the energy of that canting, which can exceed the whole anisotropy, and reverse its sign. Second variation in the multicollinear form, which includes canting but can also give an ion a false anisotropy, above all one of spin ½, would make the whole energy along b less that along [1 0 0.63] +0.186 meV per magnetic atom, in place of +0.192.", "The finest k-mesh has 432 points, with a smearing of 0.05 eV. The directions are compared by their free energies at that smearing. The PAW data and the cutoff, of 528 eV, are the defaults of the DFT code."]}, "run_times": {"this_property": ["r²SCAN single point (12 atoms, 54 k-points, spin-polarised): 23 s on 8 vCPUs (Intel Xeon).", "NumPy and SciPy, dipolar sum over the spin density: 8 s on 8 vCPUs (Intel Xeon).", "r²SCAN single point with force-theorem magnetic anisotropy, continued from the converged state, 2 runs (12 atoms, 54 k-points, 432-point k-mesh for the non-self-consistent bands, spin-polarised): 3.8 to 4.2 min each on 8 vCPUs (Intel Xeon).", "Together these used 68 vCPU-minutes."]}}